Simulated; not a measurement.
{"formula": "Bi3SbTe6", "space_group": "R-3m", "property": "a calculation that gave no result", "of": {"calculation": "a search for hops in a learned potential", "settings": {"ion": "Te", "by": "interstitial"}}, "method": {"name": "a search for hops in a learned potential, for the crystal as relaxed in r²SCAN+rVV10", "program": "UPET 0.3.1, and the DFT code"}, "notes": ["The remaining notes are on the crystal's structure and ground state.", "The ground state's band edges weren't searched for again with spin–orbit coupling, so its gap with that may be too wide. The ground state's two gaps alone don't show whether spin–orbit coupling has inverted the bands.", "Without spin–orbit coupling, the gap in r²SCAN+rVV10 of a compound of Pb, Bi or Po can be far wider than the real one, as it is in PbTe and Bi₂Te₃.", "With spin–orbit coupling a gap in r²SCAN+rVV10 is usually too narrow, unless the bands are inverted, so it needn't be nearer the real one than the gap without."], "structure": {"cell": {"a": 8.737, "c": 31.327}, "sites": [["Bi", "18h", 0.1659, 0.8341, 0.7316], ["Sb", "6c", 0, 0, 0.3972], ["Te", "3a", 0, 0, 0], ["Te", "6c", 0, 0, 0.2126], ["Te", "9e", 0.5, 0, 0], ["Te", "18h", 0.162, 0.838, 0.5481]], "relaxed_in": "r²SCAN+rVV10", "starting_structure": "an ordered model of a disordered alloy, made by putting other elements into a structure from the Materials Project or the Crystallography Open Database and relaxing it with the learned potential PET-OMat"}, "ground_state": {"method": "r²SCAN+rVV10", "program": "dft", "energy_above_hull_meV_per_atom": 0, "magnetic_order": "none"}, "notes_on_the_results": {"notes": ["No barrier is given for interstitial Te, since the search in the learned potential failed to reach the saddle of a hop that may decide the barrier, and a second search, in PET-OMat, gave no sound path either. So DFT had no sound path to calculate. The search ran in the learned potential PET-MAD, in a supercell of 80 atoms that repeats every 14.5 Å, with the crystal's lattice held. The interstitial and its saddles were then relaxed again in a cell of 320 atoms (22.7 Å), whose energies are given. The potential has no notion of charge. The interstitial can rest in several forms. Form A is a pair of Te atoms 2.73 Å apart that share one Te4 site. Form B, which is 0.06 eV higher, is a pair of Te atoms 2.70 Å apart that share one Te2 site. Form C, which is 0.51 eV higher, is at (0.51, 0.25, 0.07), with 1 Bi at 2.87 Å and 1 Te at 2.85 Å (1 atom of Bi has moved 2.6 Å). Form D, which is 0.48 eV higher, is at (0.00, 0.00, 0.16), with 3 Bi at 3.93 to 4.00 Å, 1 Te at 2.63 Å and 3 more Te at 3.12 to 3.18 Å. Energies are counted from the interstitial's lowest form. The interstitial's lowest hops are one from form A to form A, of 1.26 Å along a, with its saddle at 0.06 eV; one from form B to form B, of 1.07 Å along a, at 0.09 eV; one from form B to form B, in which 2 atoms move together, by 0.87 and 0.87 Å, at 0.14 eV; one from form A to form B, in which 3 atoms move together, by 2.91, 1.62 and 1.29 Å, at 0.25 eV; one from form A to form B, in which 3 atoms move together, by 2.90, 1.53 and 1.18 Å, at 0.25 eV. Of 40 candidate hops, 13 were followed to a saddle, and 4 of those proved to be several hops in a row. As the potential relaxes them, without DFT, the hops that it followed to a saddle cross the crystal in the ab plane at 0.25 eV, which is at best an upper limit. That figure doesn't count as a value. Halfway along, and roughly relaxed by the potential in the smaller cell, 2 hops whose saddles weren't reached lie at 0.18 eV and 0.20 eV. The search broke down there, so that is no result. One of their bands had its highest image at 7.82 eV when given up, which is no result either. The search was then repeated with PET-OMat as the potential. As the potential relaxes them, without DFT, the hops that it followed to a saddle cross the crystal in the ab plane at 0.36 eV. That figure doesn't count as a value. Every barrier, place, length and energy here, but the perfect crystal's, comes from structures that the learned potential relaxed and DFT didn't. Fixed settings of the search for hops, unless a run says otherwise: BFGS relaxes the defect's forms to 0.015 eV/Å or for 150 steps, whichever comes first. A band starts with 5 to 9 images between its ends, and has springs of 1 eV/Å² and the improved tangent. FIRE moves it to 0.3 eV/Å or for 25 steps, and then, with its top image climbing and looser limits for the others, to 0.04 eV/Å or for 80 steps. A band that passes a resting place is split there. A top image that hasn't settled is then moved on its own, by BFGS. A hop is given up if its ends relax to other places, if over 0.12 eV/Å is left on its top image, or if an atom jumps over 2.2 Å between images. In a larger cell BFGS relaxes each form and saddle to 0.01 eV/Å or for 110 steps, with a saddle kept from moving along its band. Any band still running 120 minutes into the search is stopped, and so is any relaxation at 180 minutes. Within one search, any second potential only recalculates the energies, with no atom moved, and its figures aren't given here."]}, "run_times": {"this_calculation": ["The learned potential PET-MAD, relaxations and nudged elastic bands for an interstitial's hops (81 atoms, at least 13 paths, minima and saddles relaxed again with 321 atoms): 35 min on 16 vCPUs (AMD EPYC).", "The learned potential PET-OMat, relaxations and nudged elastic bands for an interstitial's hops (81 atoms, at least 8 paths, minima and saddles relaxed again with 321 atoms): 3.1 min on 16 vCPUs (AMD EPYC).", "Together these used 10 vCPU-hours."]}}